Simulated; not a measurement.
{"formula": "GaSi3C3N", "space_group": "Pm", "property": "large polarons", "method": {"name": "r²SCAN, by Fröhlich's model and Feynman's solution of it, from the band masses, the Born charges and the vibrations at Γ", "program": "dft", "known_error": "In our tests on six simple semiconductors and halides, the electrons' coupling lay within 20% of the value that follows from measurements in five (listed by Devreese, arXiv:cond-mat/0004497) and was half of it in CuCl (whose measured phonon we took from memory), and holes, edges of d or f bands and compounds of Pb, Bi or Po weren't tested."}, "notes": ["Masses are in electron masses, at the polar phonons' energy from each band edge, and α is the Fröhlich coupling. The model leaves out short-range forces, which can trap a carrier whatever its α.", "Here k is in the reciprocal vectors of the cell that is given.", "The remaining notes are on the crystal's structure and ground state.", "The gap in r²SCAN is typically 20 to 30% too narrow, by our tests."], "structure": {"cell": {"a": 5.072, "b": 3.092, "c": 5.364, "beta": 90.24}, "sites": [["Ga", "1a", 0, 0, 0], ["Si", "1a", 0.4933, 0, 0.6675], ["Si", "1b", 0.5005, 0.5, 0.1738], ["Si", "1b", 0.9893, 0.5, 0.5014], ["C", "1a", 0.3956, 0, 0.0061], ["C", "1a", 0.8629, 0, 0.652], ["C", "1b", 0.3637, 0.5, 0.5009], ["N", "1b", 0.8582, 0.5, 0.1903]], "relaxed_in": "r²SCAN", "starting_structure": "a calculated one from the Alexandria database"}, "values": {"electron_frohlich_coupling": 0.458, "electron_polaron_binding_meV": 50, "electron_polaron_mass_m_e": 0.5, "hole_frohlich_coupling": 0.69, "hole_polaron_binding_meV": 76, "hole_polaron_mass_m_e": 1.1, "mean_longitudinal_polar_phonon_meV": 109}, "ground_state": {"method": "r²SCAN", "program": "dft", "energy_above_hull_meV_per_atom": 43, "magnetic_order": "none"}, "notes_on_the_results": {"notes": ["ε∞ is 6.26 and ε₀ is 10.2, and 1/ε∞ − 1/ε₀, as a mean over directions, is 0.0613. The longitudinal polar modes that screen most lie between 89 and 120 meV.", "Electrons, at a point near k = (0.38, 0.5, −0.5): the conductivity mass is 0.46, and α uses ⟨√m⟩² = 0.44. Summed over the polar modes, α is 0.46, and with a mean phonon of 109 meV the length √(ħ/2mω) is 8.9 Å. The polaron is bound by 50.3 meV, and its mass is 0.50.", "Holes, at Γ: the conductivity mass is 0.97, and α uses ⟨√m⟩² = 1.0. Summed over the polar modes, α is 0.69, and with a mean phonon of 109 meV the length √(ħ/2mω) is 5.9 Å. That is only a few atomic spacings, so the model's values are rough. The polaron is bound by 76.2 meV, and its mass is 1.1. With the band's anisotropy, the coupling adds to the polaron's mass, to first order, as α = 0.81 would in a round band. By direction and band, the masses run from about 0.35 to 2.0 or more, so one mass stands for them only roughly.", "Each band within 0.12 eV of an edge is calculated out to 0.4 Å⁻¹ from it, and interpolated smoothly between the calculated directions. The conductivity mass is from the carriers' mean squared speed in those bands, by Boltzmann's weights. Their kT is set to two fifths of the phonons' energy, so that a parabolic band's current would be carried at that energy.", "For the coupling and the range of masses, a band is taken as a parabola in each direction, which understates α and the polaron's mass where it flattens further out. Where it doesn't reach the phonons' energy, the parabola is fitted where it comes nearest to that, and is rough. In the coupling, a split-off band counts by its Boltzmann factor at 300 K, or is left out if it's over 0.04 eV away and flat in some direction. A polaron's mass is the conductivity mass times the factor that Feynman's whole solution gives for the ellipsoid that best fits its band."]}, "run_times": {"this_property": ["r²SCAN DFPT Γ-point phonons, permittivity and Born charges with their ground state (8 atoms, 108 k-points, further k-points of its own for the field's response): 16 s on 16 vCPUs (AMD EPYC).", "r²SCAN single point with band energies, 3 runs (8 atoms, 108 k-points): from 7 s (bands at 6 k-points) to 15 s (bands at 196 k-points) on 4 vCPUs (AMD EPYC), summing to 36 s.", "Together these used 6.7 vCPU-minutes."]}}